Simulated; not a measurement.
{"formula": "Ti5MoCo4", "space_group": "P4/mmm", "property": "magnetic moments under pressure", "method": {"name": "r²SCAN, from cells of slightly less and more volume with the shape and atoms relaxed, at 0 K", "program": "dft", "known_error": "In our tests of r²SCAN on three strongly magnetic metals, the net moment's fall with pressure was within 12% of the measured one in two of them, but three times too small in YFe₂, and in 29 crystals whose d ln m/d ln V was 1 or more, another meta-GGA found no magnetic order in half, and typically differed by a factor of two in the rest."}, "notes": ["The remaining notes are on the crystal's structure and ground state.", "r²SCAN puts the magnetic metals Cr, Fe and Co too low in energy beside many of their compounds, so one that has been made can seem unstable, most of all where that element is among its competing phases.", "r²SCAN can give a metal moments that are too large, or that the real one lacks, and can choose the wrong order."], "caution": "The crystal's structure or ground state is in some doubt; see the notes after the results.", "values": {"log_moment_slope_with_log_volume": 2.18, "hydrostatic_bulk_modulus_GPa": 162}, "structure": {"cell": {"a": 3.027, "c": 15.102}, "sites": [["Ti", "1a", 0, 0, 0], ["Ti", "2g", 0, 0, 0.1964], ["Ti", "2g", 0, 0, 0.3943], ["Mo", "1d", 0.5, 0.5, 0.5], ["Co", "2h", 0.5, 0.5, 0.098], ["Co", "2h", 0.5, 0.5, 0.2921]], "relaxed_in": "r²SCAN", "starting_structure": "a calculated one from the Alexandria database"}, "ground_state": {"method": "r²SCAN", "program": "dft", "energy_above_hull_meV_per_atom": 25, "magnetic_order": "ferromagnetic", "kind_of_order_is_decided_in_this_method": false}, "notes_on_the_results": {"notes": ["With 2% less and more volume (steps of 0.02 in ln V), and the shape and atoms relaxed, in the same magnetic order, the pressure changes by +3.37 and −3.09 GPa, which is a bulk modulus of 162 GPa. Each 1% of volume changes a by 0.33% and c by 0.35%.", "The integral of the spin density's size, which is 0.81 μB per atom, changes by −4.30% when squeezed and by +4.43% when stretched, so d ln m/d ln V is 2.18. The net moment changes by +0.006 and −0.011 μB per formula unit.", "The remaining notes are on the crystal's structure and ground state.", "The magnetic order is undecided, since the lowest states are too close to rank with confidence."]}, "run_times": {"this_property": ["r²SCAN relaxation in a fixed cell, 5 runs (10 atoms, 676 k-points, spin-polarised): from 25 s (2 steps) to 33 s (3 steps) on 16 vCPUs (AMD EPYC), summing to 2.5 min."]}}